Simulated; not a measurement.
{"formula": "V2Ni6Ir", "space_group": "C2/m", "property": "Bader charges", "method": {"name": "r²SCAN, with Bader's analysis of the density", "program": "our DFT code", "known_error": "In our tests on over 100 crystals, our DFT code's and VASP's mean charges of an element differed by 0.01 e in the median, and by about 0.3 e at most, in perchlorates, where our DFT code's match a calculation with all the electrons."}, "notes": ["Sites are numbered by element in the order of the structure's list, and are given only where an element's atoms differ by 0.05 e or more.", "A Bader charge is not an oxidation state: in a salt it's usually smaller, and in an alloy it also counts how the atoms share the space.", "Our own script averages the atoms' charges, and gives any maximum of the density on a bond between two like atoms of a non-metal or metalloid to those atoms.", "Electrons between the atoms, as in an electride, count as an atom's unless the density has a maximum there.", "The values leave out spin–orbit coupling."], "values": {"mean_charges_e": {"V": 1.19, "Ni": -0.24, "Ir": -0.96}, "charges_of_unlike_sites_e": {"Ni1": -0.22, "Ni2": -0.19, "Ni3": -0.3}, "mean_basin_volumes_Å3": {"V": 9.0, "Ni": 11.2, "Ir": 16.8}}, "structure": {"cell": {"a": 8.101, "b": 3.534, "c": 7.582, "beta": 110.23}, "sites": [["V", "4i", 0.3279, 0, 0.7664], ["Ni", "4i", 0.0005, 0, 0.6638], ["Ni", "4i", 0.3327, 0, 0.1122], ["Ni", "4i", 0.3344, 0, 0.4469], ["Ir", "2a", 0, 0, 0]], "relaxed_in": "r²SCAN", "starting_structure": "a calculated one from the Alexandria database"}, "ground_state": {"method": "r²SCAN", "program": "our DFT code", "energy_above_hull_meV_per_atom": 35, "magnetic_order": "none"}, "run_times": {"this_property": ["Our DFT code, r²SCAN single point with Bader charges (9 atoms, 980 k-points): 30 s on 16 vCPUs (AMD EPYC)."]}}